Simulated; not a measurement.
{"formula": "Fe2TaSn", "space_group": "Fm-3m", "property": "Mössbauer parameters", "of": {"nucleus": "119Sn"}, "method": {"name": "r²SCAN", "program": "dft", "known_error": "In our tests its isomer shifts missed 27 measured ones by 0.12 mm/s on average, and its splittings were typically a quarter off, and too large for tin(II)."}, "notes": ["The parameters are for atoms at rest. Velocities are for the γ ray of 23.87 keV. The splitting has the sign of eQVzz, for the excited level's tabulated quadrupole moment Q of −132 mb (Stone, IAEA, INDC(NDS)-0833, 2021).", "The hyperfine field rests on the calculated magnetic order, leaves out its orbital and dipolar parts, and isn't given as a value. At Sb in Pd₂MnSb it was 15% too large (Phys. Rev. C 13, OSTI 7362589).", "The isomer shift is against CaSnO₃ or SnO₂, from the density at the nucleus by a straight line that is fitted to the measured shifts of 27 sites. How well it ranks similar crystals hasn't been tested.", "Spin–orbit coupling is left out, which can move the gradients at and beside Ta and Sn. In our tests it moved some heavy elements' by next to nothing, and Bi's in Bi₂Se₃ by over half.", "The gradients are those of the magnetic state, whose order, uneven filling of the orbitals or slight distortion can give a site a gradient or an asymmetry that the structure's symmetry forbids.", "The remaining notes are on the crystal's structure and ground state.", "r²SCAN puts the magnetic metals Cr, Fe and Co too low in energy beside many of their compounds, so one that has been made can seem unstable, most of all where that element is among its competing phases. r²SCAN puts grey tin, the reference for Sn, about 0.1 eV per atom too far below white tin, the metal (against the real difference in Mehl et al., arXiv:2010.07168). So a metal's formation energy can be about 0.1 eV too high for each Sn atom, as our fit to measured intermetallics also finds, with a wide scatter. That changes its energy above the hull only where elemental Sn is a competing phase.", "r²SCAN can give a metal moments that are too large, or that the real one lacks, and can choose the wrong order."], "caution": "The crystal's structure or ground state is in some doubt; see the notes after the results.", "values": {"sites": {"Sn": {"isomer_shift_mm_per_s": 1.12, "quadrupole_splitting_mm_per_s": 0.09, "Vzz_1e21_V_per_m2": -1.14, "asymmetry": 0, "Vzz_axis": "along ⟨100⟩", "contact_hyperfine_field_T": null}}}, "structure": {"cell": {"a": 6.17}, "sites": [["Fe", "8c", 0.25, 0.25, 0.25], ["Ta", "4a", 0, 0, 0], ["Sn", "4b", 0.5, 0.5, 0.5]], "relaxed_in": "r²SCAN", "starting_structure": "a calculated one from the Alexandria database"}, "ground_state": {"method": "r²SCAN", "program": "dft", "energy_above_hull_meV_per_atom": 51, "magnetic_order": "antiferromagnetic"}, "notes_on_the_results": {"notes": ["At Sn the calculation gives a contact hyperfine field of zero.", "By Löwdin's projections, Sn's valence shell holds 1.27 s and 3.23 p electrons, of which the p orbital along the axis of Vzz holds 1.08 electrons, and the two across it 1.08 each on average. These counts move charge from anions to cations, so they compare only between sites with like neighbours, and to about 0.03 electron. In our tests an imbalance of under 0.2 electron followed the gradient poorly. In a few test crystals an s electron was worth about +3.6 mm/s of shift, and a p electron −0.4.", "The structure's symmetry would allow no gradient at Sn, but the magnetic order, or a distortion too slight to be shown, breaks that symmetry.", "The remaining notes are on the crystal's structure and ground state.", "In its magnetic order, a distortion strains the crystal by up to 1.9%, which is averaged out in the structure that is given."]}, "run_times": {"this_property": ["r²SCAN single point with electric field gradients, 2 runs (8 atoms, spin-polarised): 33 s (1,600 k-points) and 46 s (3,380 k-points) on 16 vCPUs (AMD EPYC).", "r²SCAN single point (8 atoms, 720 k-points, spin-polarised): 2.4 min on 4 vCPUs (Intel Xeon).", "Together these used 31 vCPU-minutes."]}}